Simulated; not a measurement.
{"formula": "FeVAsO6", "space_group": "P4_2nm", "property": "orbital make-up of the electronic states", "method": {"name": "r²SCAN+U (U = 2.5 eV on Fe and 1 eV on V), with Löwdin's projections of the states", "program": "our DFT code", "known_error": "In our tests on eleven compounds of Cr to Ni, VASP's U, which acts on other orbitals than our DFT code's, gave the d states 1 to 9 points more of the valence edge, in one made the lowest empty state another band's, and moved the d states' centre up by up to 0.4 eV and the anion's p down by up to 0.6 in the five where those were compared, while another choice of orbitals often changes a share by 10 to 60% of itself."}, "notes": ["Our DFT code projects the states on free atoms' orbitals, made orthogonal by Löwdin's method, and our own script averages over energy, so counts and shares are approximate.", "A shell's centre is the mean energy of the middle 80% of its filled states, over all its element's atoms, and its marks are the means around their 10% and 90% points. Its count includes its share of the bonds, so a formally empty shell has one too.", "What a shell has below the lowest energy that is counted, as in the 2s bands of N, O and F, is left out, so its count can be short.", "Energies are from the valence-band top, and states are counted down to −12 eV, or −17 for As 4s. A shell may have gaps between its marks, so its centre is a mean and needn't be a level. Weight in a distant band can pull a mark far out, and the centre too.", "The U lowers the filled states of the shell that it acts on and raises the empty ones, so these figures depend on its size.", "The shares of the highest filled and the lowest empty state are means over any states that are degenerate with them. Those within 0.3 eV can differ, since a flatter band nearby can outweigh that state.", "The rest of the states lies in shells that aren't named, such as most elements' outer s, or in no orbital, as between the atoms. Most metals' empty p shells aren't projected on, so their neighbours' counts and shares take in part of that weight.", "The remaining notes are on the crystal's structure and ground state.", "In our tests on oxides, the gap in r²SCAN with a U missed measured ones by 0.5 eV on average, and was about as often too wide as too narrow.", "r²SCAN+U can choose the wrong magnetic order, or give one to a crystal that really has none."], "caution": "The crystal's structure or ground state is in some doubt; see the notes after the results.", "values": {"filled_shells": {"Fe 3d": {"electrons_per_atom": 5.6, "centre_eV": -5.93, "lower_mark_eV": -7.5, "upper_mark_eV": -2.0}, "V 3d": {"electrons_per_atom": 2.9, "centre_eV": -2.93, "lower_mark_eV": -6.4, "upper_mark_eV": -0.1}, "As 4s": {"electrons_per_atom": 0.6, "centre_eV": -10.14, "lower_mark_eV": -10.4, "upper_mark_eV": -6.9}, "As 4p": {"electrons_per_atom": 1.1, "centre_eV": -6.28, "lower_mark_eV": -7.6, "upper_mark_eV": -3.9}, "O 2p": {"electrons_per_atom": 5.0, "centre_eV": -3.38, "lower_mark_eV": -6.9, "upper_mark_eV": -1.0}}, "shares_within_0.3_eV_of_the_valence_band_top_percent": {"V 3d": 60, "O 2p": 31, "Fe 3d": 5, "As 4s": 1, "As 4p": 1, "the rest": 2}, "shares_within_0.3_eV_of_the_conduction_band_bottom_percent": {"V 3d": 69, "O 2p": 19, "Fe 3d": 9, "As 4p": 1, "As 4s": 1, "the rest": 2}, "shares_of_the_highest_filled_state_percent": {"V 3d": 60, "O 2p": 32, "Fe 3d": 5, "As 4p": 1, "the rest": 2}, "shares_of_the_lowest_empty_state_percent": {"V 3d": 66, "O 2p": 17, "Fe 3d": 13, "As 4s": 1, "the rest": 2}}, "structure": {"cell": {"a": 4.467, "c": 8.793}, "sites": [["Fe", "2a", 0, 0, 0], ["V", "2a", 0, 0, 0.3298], ["As", "2a", 0, 0, 0.6626], ["O", "4c", 0.1858, 0.1858, 0.5016], ["O", "4c", 0.1973, 0.1973, 0.817], ["O", "4c", 0.2103, 0.2103, 0.1657]], "relaxed_in": "r²SCAN+U (U = 2.5 eV on Fe and 1 eV on V)", "starting_structure": "a guess, made by putting other elements into another crystal's structure, and relaxing or resizing it with learned potentials"}, "ground_state": {"method": "r²SCAN+U", "program": "our DFT code", "energy_above_hull_meV_per_atom": 4, "magnetic_order": "antiferromagnetic"}, "notes_on_the_results": {"notes": ["The remaining notes are on the crystal's structure and ground state.", "The electrons with a U may settle in several states, and this is the lowest that a search found in this cell."]}, "run_times": {"this_property": ["Our DFT code, r²SCAN+U single point with density of states (36 atoms, 5×5×5 k-mesh, 10×10×10 k-mesh for the density of states, spin-polarised): 3.6 min on 16 vCPUs (AMD EPYC)."]}}